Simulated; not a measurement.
{"property": "adsorption energy", "adsorbate": "In(NMe2)3", "adsorbate_name": "tris(dimethylamido)indium", "adsorbate_formula": "C6H18InN3", "surface": "bare bixbyite In₂O₃(111)", "series": ["Adsorption of compounds of In on bare bixbyite In₂O₃(111), changing the ligands", "Adsorption of In(NMe2)3 on bare oxides, changing the oxide", "Adsorption of In(NMe2)3 on bixbyite In₂O₃(111), changing how the surface is ended"], "definition": "The energy of the slab with one adsorbate, less those of the relaxed clean slab and the free adsorbate, so that a negative one means binding. It has no zero-point, thermal or spin–orbit term.", "method": "Plane-wave PAW DFT, with a dipole correction and Gaussian smearing of 0.01 eV, extrapolated to none. r²SCAN+rVV10 relaxed the slabs at a cutoff of 570 eV with the Γ point. rev-vdW-DF2, RPBE-D3, HSE06-D3 and ωB97M-V are self-consistent single points on those structures, at 510 eV (570 for ωB97M-V). D3 is the dftd3 library's, with zero damping for RPBE and Becke–Johnson damping for HSE06. The free adsorbate is in a box, at Γ, relaxed from a conformer that the learned potential OrbMol chose. The DFT code's cutoffs are the middle of a smooth edge, and its single points have its search for lower electronic states. The slab's runs have no spin, and that with the adsorbate was tested for a magnetic state.", "slab": "The slab was cut from the bulk crystal, with 3 trilayers, of which the lowest is held. Its back is bare and relaxed. Its cell has 72 O and 48 In, and one adsorbate on one side, which is 0.56 per nm².", "search": "The learned potential PET-MAD with D3 and another learned potential proposed poses from 240 starts and 48 further moves. DFT took a few steps in 10 trials, and went on to relax 3. The search was for the whole molecule, and didn't look for its reactions, whose products may lie much lower. Starts were put in contact, so a barrier may lie between the gas and a structure here.", "known_errors": "Against 25 measured energies of small molecules on bare MgO, TiO₂ and ZnO, r²SCAN+rVV10 passed our check. It missed them by 0.12 eV on average (20% of their mean), always binding too strongly, and changes between like cases by 0.08 eV (23%). The other methods' errors in the energies were 9% in rev-vdW-DF2, 17% in RPBE-D3, 24% in HSE06-D3 and 19% in ωB97M-V. None of those adsorbates had In, so this case counts as unchecked. In 76 adsorptions of molecules on silicon and, less often, its oxide and nitride, mostly weak ones, the mean differences from our values corrected to CCSD(T) were 8% (0.05 eV) for r²SCAN+rVV10, 10% for rev-vdW-DF2, 12% for ωB97M-V, 15% for RPBE-D3 and 17% for HSE06-D3. In 70 random cases, two searches that were at least as thorough as this one differed by over 0.05 eV in five (by up to 1.2 eV, or about 50%), and in a sixth only one of them found a minimum with the molecule whole. So a lower structure is missed in a few per cent or more. In 25 cases, 1.3 to 2 times the area moved the energy by 0.02 eV on average (1%), and 0.19 at most. In 27 cases on nine crystalline faces, a slab half as thick again moved it by 0.01 eV on average (1%) and 0.08 at most, but on rutile TiO₂(110) the thickness moved it by up to 0.3 eV (12%).", "notes": ["The energies count from a single molecule, but its vapour can be largely dimers or larger clusters, from which it would bind less strongly."], "adsorption_energy_eV": {"r²SCAN+rVV10": -4.04, "rev-vdW-DF2": -3.27, "RPBE-D3": -3.0, "HSE06-D3": -4.02, "ωB97M-V": -4.11}, "agreement": "The 5 functionals agree on the sign. They span 1.11 eV, or 27% of r²SCAN+rVV10's value.", "log10_of_the_desorption_rate_per_s": {"about": "Only an estimate, which takes the binding energy for the barrier. Its prefactor of 1e16 per second is assumed, and could be off by two or three powers of ten. Each 0.1 eV of error in the energy is about another, and r²SCAN+rVV10 mostly binds too strongly, so the true rate is probably higher, and may lie outside the range. A reaction may come first.", "150 °C": {"r²SCAN+rVV10": -32, "range_over_the_functionals": [-33, -20]}, "300 °C": {"r²SCAN+rVV10": -20, "range_over_the_functionals": [-20, -10]}}, "in_r²SCAN+rVV10": {"geometry": {"about": "A bond here is a distance within 0.4 Å of the sum of two covalent radii, or 0.3 Å with H.", "binding": "Its In is bonded to 1 O of the surface; 3 of its N are each bonded to 1 In of the surface.", "bonds_to_the_surface": {"adsorbate In (which had bonds to 3 N) to surface O (which had bonds to 4 In)": {"ang": [2.15], "bond_index_ICOBI": [0.44]}, "adsorbate N (which had bonds to 2 C and 1 In) to surface In (which had bonds to 5 O)": {"ang": [2.36, 2.38, 2.42], "bond_index_ICOBI": [0.35, 0.35, 0.33]}}, "height_of_its_lowest_N_over_the_outermost_O_ang": 1.12, "its_most_changed_bonds_free_and_adsorbed_ang": {"In–N": [[2.036, 2.152], [2.036, 2.135], [2.035, 2.125]], "C–N": [[1.445, 1.473], [1.446, 1.474], [1.446, 1.473], [1.446, 1.465]], "C–H": [[1.103, 1.087], [1.103, 1.094], [1.103, 1.094], [1.092, 1.086]]}, "largest_move_in_the_slab_but_for_H_ang": {"O": 0.39}, "shortest_distance_to_its_periodic_images_ang": 6.53}, "parts_of_the_energy_eV": {"straining_the_slab": 0.68, "straining_the_adsorbate": 0.62, "joining_the_two_in_those_shapes": -5.34}, "rVV10's_term_within_the_whole_eV": -0.99, "bader_charges_e": {"net_on_the_adsorbate's_atoms": 0.2, "at_its_closest_bonds_before_and_after": {"adsorbate In (which had bonds to 3 N)": [1.54, 1.62], "surface O (which had bonds to 4 In)": [-1.29, -1.32], "adsorbate N (which had bonds to 2 C and 1 In)": [-1.21, -1.18], "surface In (which had bonds to 5 O)": [1.9, 1.91]}}, "dipole_of_the_free_adsorbate_debye": 0.94, "shift_of_the_vacuum_level_on_adsorption_eV": -0.89, "other_relaxed_structures": [{"binding": "Its In is bonded to 1 O of the surface; 2 of its N are each bonded to 1 In of the surface.", "closest_bonds": ["adsorbate In (which had bonds to 3 N) to surface O (which had bonds to 3 In), 2.12 Å", "adsorbate N (which had bonds to 2 C and 1 In) to surface In (which had bonds to 5 O), 2.28 Å"], "energy_from_the_same_zero_eV": -3.9}, {"binding": "3 of its N are each bonded to 1 In of the surface.", "closest_bonds": ["adsorbate N (which had bonds to 2 C and 1 In) to surface In (which had bonds to 5 O), 2.37 Å", "adsorbate N (which had bonds to 2 C and 1 In) to surface In (which had bonds to 5 O), 2.37 Å"], "energy_from_the_same_zero_eV": -3.27}], "structure": {"about": "In Å, from the slab's nearest atom, with z along the outward normal.", "cell_ang": [[14.324, 0.0, 0.0], [-7.162, 12.405, 0.0], [0.0, 0.0, 32.0]], "adsorbate": ["In 0.15 0.19 2.13", "C -1.87 -2.06 2.92", "N -1.77 -0.75 2.25", "C -2.85 0.10 2.75", "H -1.64 -2.00 3.99", "H -2.90 -2.43 2.81", "H -1.23 -2.80 2.45", "H -2.86 1.07 2.25", "H -2.79 0.26 3.83", "H -3.82 -0.39 2.55", "C -0.87 3.10 2.57", "N 0.29 2.34 2.12", "C 1.48 2.86 2.81", "H -0.70 4.18 2.40", "H -1.77 2.83 2.02", "H -1.06 2.99 3.64", "H 1.38 2.79 3.90", "H 1.62 3.92 2.58", "H 2.37 2.34 2.49", "C 2.99 -0.53 3.05", "N 1.84 -1.08 2.31", "C 1.59 -2.44 2.78", "H 2.77 -0.40 4.12", "H 3.84 -1.22 2.95", "H 3.29 0.43 2.62", "H 2.48 -3.06 2.63", "H 1.34 -2.48 3.85", "H 0.77 -2.90 2.23"], "nearest_atoms_of_the_slab": ["O 0.00 0.00 0.00", "In 2.30 -0.88 0.01", "In 0.61 2.17 -0.23", "O 2.40 1.17 0.41", "In -1.89 -1.01 -0.15", "O -3.58 -2.16 0.40", "O 4.15 -1.87 0.49", "O -1.19 3.26 -0.53", "In 0.30 -4.34 0.01", "O -1.43 -5.05 1.01", "O -3.47 0.53 -0.39", "O -3.40 4.51 0.50", "O 3.91 4.39 0.99", "In -3.29 2.61 -0.39", "In 3.68 -3.91 0.11", "O 2.16 -5.25 0.64", "In -1.63 5.42 -0.15", "O 1.75 -2.87 -0.62", "O 5.44 1.24 0.66", "In 3.89 2.54 -0.14", "In -5.15 -1.00 -0.18", "In 2.41 5.54 0.02", "O -1.17 -2.99 -0.81", "In -3.03 -4.12 -0.12", "O 2.02 3.66 -0.87", "In 5.88 -0.75 0.10", "O 0.38 6.03 -0.62", "O -4.93 -4.84 0.66"]}}, "orbital_levels_from_the_vacuum_eV": {"about": "A thin slab's edges differ from a thick crystal's, and may be those of either face. An empty level within 1.2 eV of the vacuum is left out.", "r²SCAN+rVV10": {"clean_slab_over_the_whole_zone": {"highest_filled": -6.5, "lowest_empty": -5.09}, "free_adsorbate": {"highest_filled": -4.65, "lowest_empty": -1.72}, "with_the_adsorbate_on_the_mesh": {"highest_filled": -5.63, "lowest_empty": -4.13, "shares_of_those_on_the_adsorbate": [0.0, 0.04]}}, "HSE06": {"clean_slab_over_the_whole_zone": {"highest_filled": -7.18, "lowest_empty": -4.79}, "free_adsorbate": {"highest_filled": -5.3, "lowest_empty": -1.51}, "with_the_adsorbate_on_the_mesh": {"highest_filled": -6.32, "lowest_empty": -3.85, "shares_of_those_on_the_adsorbate": [0.55, 0.03]}}}, "runs_below": "They are those on the slab with its adsorbate, and any that ran out of memory. The references' had like inputs, and are left out with their warnings. The first steps were stopped after six on purpose, which the DFT code can call a failure.", "run_times": ["run in the DFT code that needed more memory, 2 runs: 40 to 304 s each on 8 vCPUs (AMD EPYC).", "relaxations with a learned potential, and not DFT (148 atoms): 47 s on one shared H100.", "search for poses with the learned potential PET-MAD-S 1.6.0 and D3 (148 atoms): 1,591 s on 16 vCPUs (AMD EPYC).", "r²SCAN+rVV10 first steps from several poses in the DFT code, 3 runs (148 atoms): 316 to 706 s each on 8 vCPUs (AMD EPYC).", "r²SCAN+rVV10 relaxation, 3 runs (148 atoms): 225 to 441 s each on 8 vCPUs (AMD EPYC, Intel Xeon).", "r²SCAN+rVV10 single point, 3 runs (148 atoms): 182 to 234 s each on 16 vCPUs (AMD EPYC, Intel Xeon).", "rev-vdW-DF2 and RPBE single points (148 atoms): 81 s on 8 vCPUs (AMD EPYC).", "HSE06 single point (148 atoms): 534 s on 8 vCPUs (AMD EPYC).", "ωB97M-V single point (148 atoms): 1,007 s on 16 vCPUs (AMD EPYC)."]}